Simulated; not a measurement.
{"formula": "C4H6N8S2", "space_group": "P2_1/c", "property": "doping limits", "method": {"name": "r²SCAN+rVV10 supercells of the charged native defects, at one k-point, corrected for their size, and set against HSE06's band edges", "program": "VASP 6.6.1, with our DFT code for the band edges and the permittivity, and pydefect 0.10.1 for the correction", "known_error": "Where two crystals' limits differed by 0.75 eV or more, the one with the lower value had reached the higher measured carrier density in 26 of 26 p-type pairs, mostly against three oxides, and 36 of 47 n-type ones, and in wide gaps the limits can be too hopeful by 0.7 eV or more."}, "notes": ["A limit is the Fermi level at which the first of these native defects costs nothing, and says nothing of whether a dopant dissolves or is shallow.", "The remaining notes are on the crystal's structure and ground state.", "In a crystal of molecules, the gap in r²SCAN+rVV10 was typically 35 to 45% narrower than by G₀W₀ in our tests."], "caution": "Some of these results are doubtful; see the notes after them.", "values": {"host_band_gap_eV": 4.56, "p_type_limit_above_valence_band_eV": null, "n_type_limit_below_conduction_band_eV": 1.35, "growth_for_these_limits": "the only one that competing phases leave"}, "structure": {"cell": {"a": 6.236, "b": 8.211, "c": 17.214, "beta": 99.94}, "sites": [["C", "4e", 0.07, 0.1833, 0.3277], ["C", "4e", 0.1444, 0.2085, 0.0291], ["C", "4e", 0.3225, 0.6194, 0.1656], ["C", "4e", 0.3964, 0.066, 0.1387], ["H", "4e", 0.2846, 0.6222, 0.1014], ["H", "4e", 0.3669, 0.0138, 0.1939], ["H", "4e", 0.3371, 0.4939, 0.1867], ["H", "4e", 0.4703, 0.5238, 0.6048], ["H", "4e", 0.4708, 0.6869, 0.1872], ["H", "4e", 0.4957, 0.671, 0.3499], ["N", "4e", 0.0027, 0.5654, 0.3876], ["N", "4e", 0.0097, 0.1541, 0.7306], ["N", "4e", 0.0691, 0.7152, 0.494], ["N", "4e", 0.146, 0.699, 0.1955], ["N", "4e", 0.1536, 0.6257, 0.4405], ["N", "4e", 0.1696, 0.225, 0.7815], ["N", "4e", 0.1806, 0.6995, 0.7569], ["N", "4e", 0.188, 0.117, 0.0947], ["S", "4e", 0.1821, 0.0514, 0.4037], ["S", "4e", 0.3509, 0.2102, 0.4842]], "relaxed_in": "r²SCAN+rVV10", "starting_structure": "a measured one from the Crystallography Open Database"}, "ground_state": {"method": "r²SCAN+rVV10", "program": "our DFT code", "energy_above_hull_meV_per_atom": 337, "magnetic_order": "none"}, "notes_on_the_results": {"notes": ["The limits are from vacancies of C, H, N and S; interstitial C, H, N and S; the antisites C on H, C on N, C on S, H on C, H on N, H on S, N on C, N on H, N on S, S on C, S on H and S on N. Of the sites of C, H and N, only three each were calculated. Net charges are in brackets, with any spin. The elements' usual charges are no guide here, so each is taken with its electrons paired at growing charges of both signs, up to one that is too great for it, and beyond 4 only as far as its ions' full charges lead. Unpaired electrons are tried where one of those states has a level for them. A listed state needn't be the defect's stable one anywhere in the gap, and at a high charge may include carriers that the host traps beside it. A defect that rebuilds its bonds in a way that wasn't calculated may cost less, which would make a limit too hopeful. The supercell has 160 atoms, and its images lie 10.3 Å apart. There, at one mean-value k-point, away from Γ, VASP relaxed 438 defect structures with PBEsol, and then, with r²SCAN+rVV10, each defect's best at each charge that it held. A relaxation stops, often at its first step in the second functional, once it is predicted to gain under 4 meV more in the first or 8 meV in the second, and that gain is counted. One that runs out of steps may have up to 50 meV left. The size correction (after Kumagai and Oba) uses a static permittivity of 3.2 to 4.1 by axis.", "Aligned by the mean electrostatic potential, HSE06's valence-band top lies 0.47 eV below r²SCAN+rVV10's, and its conduction-band bottom 0.47 eV above r²SCAN+rVV10's, whose gap is 3.62 eV with the supercell's settings. The chemical potentials are bounded by the crystal's competing phases, calculated in our DFT code with r²SCAN+rVV10 at 0 K, and by H₂ and N₂ at 1000 K and 1 bar, with free energies from CODATA and the NIST-JANAF tables. Any lower form of its own formula is ignored. These energies put the crystal 329 meV per atom above its competing phases of other formulas, so it is taken as level with them, which narrows the chemical potentials' range or fixes them. No growth is in equilibrium with so unstable a crystal. Its own atoms' chemical potentials are on average 0.33 eV higher than those that are used, and one element's may be many times that, which could shift a limit either way.", "p-type limit: not settled, since the atoms didn't settle around the H vacancy (+), one form of the N vacancy (+), one form of H on S (+) and one form of N on C (+), which might pin first. The structures that did settle put it at 1.14 eV or more, counted from the valence-band top into the gap. With the Fermi level at that value, interstitial H (+) costs nothing. This is with chemical potentials, counted from the elements at 0 K, of 0.00 eV for C, −0.58 eV for H, 0.00 eV for N and 0.00 eV for S, in equilibrium with elemental C, elemental S and solid C₃H₆N₆. By these energies the crystal can't form from H₂ and N₂ at 1000 K and 1 bar (−0.71 eV for H and −1.03 eV for N).", "In that growth, with the Fermi level at the valence-band top, the formation energies, in the order in which the donors would pin it, are −1.14 eV for interstitial H (+), −1.08 eV for S on N (+), −1.67 eV for S on C (2+), −0.98 eV for H on C (2+, spin 1/2), 0.01 eV for S on H (+), 0.40 eV for interstitial S (+, spin 1/2), 0.59 eV for N on C (+), 1.29 eV for interstitial C (2+), 1.59 eV for interstitial S (2+), 0.97 eV for N on S (+), 2.24 eV for N on H (2+), 1.31 eV for C on N (+), 1.54 eV for the N vacancy (+), 1.58 eV for interstitial C (+, spin 1/2), 1.68 eV for N on H (+, spin 1/2), 2.05 eV for H on S (+), 2.06 eV for interstitial N (+) and 2.14 eV for C on H (+). Where a defect costs more at a greater charge, by these energies it never takes that charge with the Fermi level in the gap. For a lower form of interstitial N (+), a lower form of C on H (+), C on H (3+), a lower form of C on N (+), H on C (+), H on N (2+), a lower form of N on H (2+) and S on C (+) there is only a rough estimate from PBEsol, by which each would pin the Fermi level later. Interstitial H (+) has 1 N at 1.02 Å.", "n-type limit: 1.35 eV, counted from the conduction-band bottom into the gap. With the Fermi level there, C on N (−) costs nothing. This is in the same growth.", "In that growth, with the Fermi level at the conduction-band bottom, the formation energies, in the order in which the acceptors would pin it, are −1.35 eV for C on N (−), −1.33 eV for N on C (−), −1.28 eV for H on S (−), −1.91 eV for H on N (2−, spin 1), −2.23 eV for C on N (3−, spin 1), −0.74 eV for interstitial H (−), −0.49 eV for S on N (−), −0.47 eV for N on S (−), −1.07 eV for H on C (3−, spin 1), −0.94 eV for the N vacancy (3−, spin 1), −0.29 eV for interstitial S (2−), −0.13 eV for S on H (−), −0.07 eV for the H vacancy (−), −0.02 eV for H on C (−), −0.01 eV for S on N (3−, spin 1), 0.05 eV for the S vacancy (2−), 0.18 eV for the N vacancy (−), 0.19 eV for interstitial S (−, spin 1/2), 0.84 eV for C on S (2−, spin 1), 0.89 eV for interstitial C (2−, spin 1), 0.49 eV for the S vacancy (−, spin 1/2), 1.51 eV for N on H (2−), 1.32 eV for interstitial N (−), 1.37 eV for N on H (−, spin 1/2), 1.46 eV for interstitial C (−, spin 1/2), 1.52 eV for C on S (−, spin 1/2) and 2.04 eV for C on H (−). Where a defect costs more at a greater charge, by these energies it never takes that charge with the Fermi level in the gap. For the C vacancy (2−), a lower form of the N vacancy (−), interstitial H (3−), a lower form of C on H (−), C on H (3−), H on N (4−), H on S (3−), N on C (3−), N on C (5−), N on C (7−), N on S (3−), S on C (2−), S on C (4−), S on H (3−) and a lower form of S on N (3−, spin 1) there is only a rough estimate from PBEsol, by which each would pin the Fermi level later. C on N (−) has 1 N at 1.34 Å and 2 C at 1.39 to 1.48 Å, where N had 1 N at 1.33 Å and 2 C at 1.34 to 1.45 Å.", "HSE06 often falls short in a gap this wide. DD-RSH-CAM, a hybrid whose exact exchange follows the crystal's screening in r²SCAN, puts the band edges 6.4 eV apart, by our DFT code and without spin–orbit coupling. With its edges in place of HSE06's, the same defects would give an n-type limit of 2.21 eV. In our tests on four oxides and nitrides, published n-type limits lay within about 0.2 eV of DD-RSH-CAM's, and three p-type ones between the two hybrids'.", "The C vacancy (2+), the C vacancy (+), the H vacancy (3+), the H vacancy (2+), the N vacancy (3+), the N vacancy (2+), the S vacancy (2+), the S vacancy (+), interstitial C (4+), interstitial C (3+), interstitial H (3+), interstitial H (2+), interstitial N (3+), interstitial N (2+), interstitial S (4+), interstitial S (3+), C on N (3+), C on N (2+), C on S (2+), C on S (+), H on C (3+), H on N (4+), H on N (3+), H on S (3+), H on S (2+), N on C (3+), N on C (2+), N on H (4+), N on H (3+), N on S (3+), N on S (2+), S on C (4+), S on C (3+), S on H (3+), S on H (2+), S on N (3+) and S on N (2+) are left out, since each doesn't hold that charge here, and takes electrons from the valence band or from distant atoms. The C vacancy (4−), the H vacancy (3−), the N vacancy (2−), the S vacancy (4−), interstitial C (4−), interstitial C (3−), interstitial N (3−), interstitial S (4−), H on C (2−), N on H (4−), N on H (3−) and S on C (6−) are left out, since each doesn't hold that charge here, and gives electrons to the conduction band or to distant atoms. Whether a defect holds a charge was tested only in PBEsol or r²SCAN, so a state that is left out might be held with the Fermi level between r²SCAN's band edge and HSE06's. One of the runs for each of the N vacancy (3−, spin 1), C on H (3−), C on N (3−, spin 1), C on S (2−, spin 1), H on C (3−, spin 1), H on N (2−, spin 1), N on C (3−), N on H (2−) and S on N (3−, spin 1) gave no usable energy, so a cheaper form may have been missed. A hole or an electron in a wide orbital that is made of a band's own states is taken to move with that band's edge from r²SCAN to HSE06. The formation energies above include that change, which is 0.47 eV for interstitial C (+, spin 1/2), 0.94 eV for interstitial S (2+) and 0.94 eV for H on S (+).", "The remaining notes are on the crystal's structure and ground state.", "Its volume ends 7% smaller and its cell's c ends 7% shorter than in the measured structure from which it began. The calculation leaves out thermal and zero-point expansion."]}, "run_times": {"this_property": ["Our DFT code, r²SCAN single point, 2 runs (80 atoms): 14 s (12 k-points) and 18 s (48 k-points) on 16 vCPUs (Intel Xeon).", "Our DFT code, r²SCAN single point with band energies, 3 runs (80 atoms): from 14 s (12 k-points, bands at 13 k-points) to 39 s (12 k-points, bands at 57 k-points) on 16 vCPUs (Intel Xeon), summing to 77 s.", "Our DFT code, HSE06 single point with band energies (80 atoms, 9 k-points, bands at 1 k-point): 3.0 min on 32 vCPUs (Intel Xeon).", "Our DFT code, r²SCAN DFPT Γ-point phonons, permittivity and Born charges with their ground state (80 atoms, 12 k-points, further k-points of its own for the field's response): 11 min on 16 vCPUs (Intel Xeon).", "pydefect, finite-size charge corrections, 471 runs: 2 to 4 s each on 4 vCPUs (AMD EPYC), summing to 21 min.", "Our DFT code, r²SCAN DFPT permittivity and Born charges with their ground state (80 atoms, 12 k-points, further k-points of its own for the field's response): 75 s on 16 vCPUs (Intel Xeon).", "Our DFT code, RPA@r²SCAN dielectric matrix at one q-point with its ground state (80 atoms, 2 k-points, 3,622 empty bands, 100 eV screening cutoff): 11 min on 16 vCPUs (Intel Xeon).", "Our DFT code, DD-RSH-CAM single point (80 atoms, 9 k-points): 3.7 min on 32 vCPUs (Intel Xeon).", "Our DFT code, DD-RSH-CAM's screened stand-in single point with band energies (80 atoms, 9 k-points, bands at 1 k-point): 5.3 min on 32 vCPUs (Intel Xeon).", "Its runs, timed or not, include those on the perfect crystal, and any on an element, but not those behind its hull of competing phases."]}}